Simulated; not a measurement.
{"formula": "Mo6Fe7", "space_group": "R-3m", "property": "relaxed structure and formation energy", "method": {"name": "r²SCAN", "program": "dft", "known_error": "On magnetic metals in our tests, it missed measured formation enthalpies by 0.08 eV per atom and volumes by 2% on average. Its competing phases and elements may have used one too. Put on one zero, their energies agreed within 0.13 meV per atom in nine of ten, but about one magnetic run in fifty ended in another state."}, "notes": ["A learned potential took the relaxation's first steps, and DFT finished it. No distortion of lower symmetry was looked for, except any that an order of spins or orbitals brings, so the crystal may be unstable against one.", "The hull is built from a list of measured and predicted phases of these elements, in the same method. Most of those were relaxed by a learned potential and then loosely by DFT, which in a few left the potential's cell as it was.", "In our tests the cohesive energies of 22 transition metals missed by 0.4 eV per atom on average, and a compound carries its elements' errors in proportion.", "The states at the Fermi level are averaged over about 0.1 eV.", "A label such as Mo1 counts that element's sites, in the structure's order.", "The formation energy is relative to bcc Mo and ferromagnetic bcc Fe.", "Our list of phases has no other structure of this formula, so none was compared.", "r²SCAN puts the magnetic metals Cr, Fe and Co too low in energy beside many of their compounds, so one that has been made can seem unstable, most of all where that element is among its competing phases. In our tests, the formation energies of CoSb, Co₂P, Zr₂Co, HfCo₂, FeGe, FeSi and Cr₃Si lay about 0.1 to 0.2 eV per atom above measured ones, but those of Pt's alloys with Cr or Fe (CrPt₃, FePt, FePt₃ and Fe₃Pt) lay about as far below.", "r²SCAN can give a metal moments that are too large, or that the real one lacks, and can choose the wrong order."], "structure": {"cell": {"a": 4.793, "c": 26.052}, "sites": [["Mo", "6c", 0, 0, 0.1682], ["Mo", "6c", 0, 0, 0.3499], ["Mo", "6c", 0, 0, 0.4537], ["Fe", "3a", 0, 0, 0], ["Fe", "18h", 0.1656, 0.8344, 0.7429]], "relaxed_in": "r²SCAN", "before_relaxation": {"source": "a calculated one from the Materials Project", "space_group": "R-3m", "cell": {"a": 4.76, "c": 25.523}, "sites": [["Mo", "6c", 0, 0, 0.1659], ["Mo", "6c", 0, 0, 0.3466], ["Mo", "6c", 0, 0, 0.4507], ["Fe", "3a", 0, 0, 0], ["Fe", "18h", 0.1659, 0.8341, 0.7426]]}}, "values": {"formation_energy_eV_per_atom": 0.129, "energy_above_hull_meV_per_atom": 129, "cohesive_energy_eV_per_atom": 4.98, "band_gap_eV": 0.0, "states_at_fermi_level_per_eV_per_atom": 0.95, "unenhanced_sommerfeld_coefficient_mJ_per_K2_per_mol_of_atoms": 2.24, "density_g_per_cm3": 9.29, "volume_Å3_per_atom": 13.29, "magnetic_order": "antiferromagnetic", "kind_of_order_is_decided_in_this_method": true, "net_moment_μB_per_formula_unit": 0.0, "dimensions_of_bonding": 3, "is_polar": false, "nearest_neighbours_Å": {"Fe–Fe": 2.38, "Mo–Mo": 2.41, "Mo–Fe": 2.66}, "neighbours": {"Mo1": "6 Fe (3 at 2.69 and 3 at 2.77 Å) and 9 Mo (3 at 2.77, 3 at 3.00 and 3 at 3.03 Å)", "Mo2": "4 Mo (1 at 2.70 and 3 at 2.90 Å) and 12 Fe (3 at 2.78, 3 at 2.80 and 6 at 2.86 Å)", "Mo3": "8 Mo at 2.41 to 3.03 Å and 6 Fe at 2.66 Å", "Fe1": "6 Fe at 2.43 Å and 6 Mo at 2.80 Å [icosahedron]", "Fe2": "5 Fe (2 at 2.38, 2 at 2.41 and 1 at 2.43 Å) and 7 Mo at 2.66 to 2.86 Å [icosahedron]"}, "lowest_mixture_of_other_formulas": [{"formula": "Fe", "share_of_atoms": 0.538}, {"formula": "Mo", "share_of_atoms": 0.462}], "energy_above_that_mixture_meV_per_atom": 129}, "notes_on_the_results": {"notes": ["The relaxed crystal is itself among the listed phases, one from the Materials Project, and the Materials Project or the COD lists a sample in its space group."]}, "run_times": {"relaxation_and_ground_state": ["r²SCAN single point, 7 runs (13 atoms): from 6 s (64 k-points, spin-polarised) to 20 s (256 k-points, spin-polarised, light settings) on 4 vCPUs (AMD EPYC), summing to 93 s.", "r²SCAN single point, 18 runs (spin-polarised): from 10 s (26 atoms, 128 k-points, light settings) to 40 s (13 atoms, 256 k-points, light settings) on 16 vCPUs (AMD EPYC), summing to 5.5 min.", "r²SCAN relaxation, 4 runs (spin-polarised): from 16 s (13 atoms, 256 k-points, 8 steps) to 57 s (13 atoms, 256 k-points, 10 steps) on 16 vCPUs (AMD EPYC), summing to 2.4 min.", "r²SCAN single point, 2 runs (13 atoms, 256 k-points, spin-polarised, light settings): 5.5 to 6.0 min each on 16 vCPUs (AMD EPYC).", "r²SCAN single point with band energies (26 atoms, 289 k-points, bands at 88 k-points, spin-polarised): 32 s on 16 vCPUs (AMD EPYC).", "Together these used 5.4 vCPU-hours."]}}